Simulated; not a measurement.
{"formula": "MgMn5O9F", "space_group": "P1", "property": "a calculation that gave no result", "of": {"calculation": "magnetocrystalline anisotropy", "settings": {"functional": "r2SCAN", "self-consistent": false}}, "method": {"name": "magnetocrystalline anisotropy, for the crystal as relaxed in r²SCAN+U (U = 1.7 eV on Mn)", "program": "dft"}, "notes": ["The remaining notes are on the crystal's structure and ground state.", "In our tests on oxides, the gap in r²SCAN with a U missed measured ones by 0.5 eV on average, and was about as often too wide as too narrow.", "r²SCAN+U can choose the wrong magnetic order, or give one to a crystal that really has none."], "caution": "The crystal's structure or ground state is in some doubt; see the notes after the results.", "structure": {"cell": {"a": 5.01, "b": 5.201, "c": 7.954, "alpha": 70.98, "beta": 72.58, "gamma": 78.13}, "sites": [["Mg", "1a", 0, 0, 0], ["Mn", "1a", 0.1023, 0.4732, 0.2875], ["Mn", "1a", 0.2964, 0.4986, 0.8895], ["Mn", "1a", 0.4772, 0.4773, 0.4896], ["Mn", "1a", 0.6982, 0.5196, 0.0855], ["Mn", "1a", 0.8804, 0.5049, 0.6965], ["O", "1a", 0.049, 0.292, 0.1165], ["O", "1a", 0.1191, 0.6512, 0.4601], ["O", "1a", 0.203, 0.2822, 0.772], ["O", "1a", 0.3573, 0.7149, 0.0274], ["O", "1a", 0.4708, 0.3119, 0.3075], ["O", "1a", 0.5185, 0.665, 0.6554], ["O", "1a", 0.6574, 0.3063, 0.9358], ["O", "1a", 0.7755, 0.7098, 0.2245], ["O", "1a", 0.9513, 0.7248, 0.8732], ["F", "1a", 0.8142, 0.2429, 0.5335]], "relaxed_in": "r²SCAN+U (U = 1.7 eV on Mn)", "starting_structure": "a calculated one from the Materials Project"}, "ground_state": {"method": "r²SCAN+U", "program": "dft", "energy_above_hull_meV_per_atom": 92, "magnetic_order": "ferrimagnetic", "kind_of_order_is_decided_in_this_method": false}, "notes_on_the_results": {"notes": ["The anisotropy is not settled, since the spins' response to spin–orbit coupling comes out unstable. An unstable response may be the method's fault, or the calculated collinear order may be no minimum.", "The remaining notes are on the crystal's structure and ground state.", "Learned potentials relaxed some other structures of this formula and put them higher, and DFT didn't calculate them, so one may still be lower.", "The magnetic order is undecided, since the lowest states are too close to rank with confidence.", "The gap depends on the order: in r²SCAN+U and on the same k-points, another state, with opposed spins and no net moment, has a gap that is 0.09 eV wider."]}, "run_times": {"this_calculation": ["r²SCAN single point with force-theorem magnetic anisotropy, stopped by an error, 3 runs (16 atoms, 60 k-points, spin-polarised): 50 to 93 s each on 16 vCPUs (AMD EPYC), summing to 3.3 min."]}}